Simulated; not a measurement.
{"formula": "CuCdAlTe3", "space_group": "Cm", "property": "point defect", "of": {"defect": "In on Cd's site"}, "method": {"name": "HSE06 supercell at one k-point, with the atoms held where r²SCAN+rVV10 left them after a search in PBEsol, and corrected for its size", "program": "VASP 6.6.1, with our DFT code for the band gap and the permittivities, and pydefect 0.10.1 for the correction", "known_error": "Twenty donors' levels were 0.13 eV from measured ones on average, but the eight deeper than 0.1 eV were 0.3 off and the worst 1.2."}, "notes": ["Charges from +1 to −1 were calculated, in a supercell of 48 atoms whose images lie 10.7 Å apart. There, at one mean-value k-point, away from Γ, VASP relaxed twelve defect structures with PBEsol, and then, with r²SCAN+rVV10, the best at each charge that the defect held. A relaxation stops, often at its first step in the second functional, once it is predicted to gain under 4 meV more in the first or 8 meV in the second, and that gain is counted. One that runs out of steps may have up to 50 meV left. The size correction (after Kumagai and Oba) uses a static permittivity of 10.5 to 10.7 by axis.", "Only the nearest neighbours are listed, so longer bonds may be left out.", "The remaining notes are on the crystal's structure and ground state.", "r²SCAN+rVV10 puts Cu's and Ag's filled d levels too high, so such a compound's gap is typically 0.6 to 1.1 eV too narrow, and can close."], "caution": "Some of these results are doubtful; see the notes after them.", "structure": {"cell": {"a": 14.451, "b": 4.342, "c": 6.21, "beta": 115.33}, "sites": [["Cu", "2a", 0, 0, 0], ["Cd", "2a", 0.3326, 0, 0.3168], ["Al", "2a", 0.6598, 0, 0.6341], ["Te", "2a", 0.1513, 0, 0.8802], ["Te", "2a", 0.5046, 0, 0.2199], ["Te", "2a", 0.8347, 0, 0.606]], "relaxed_in": "r²SCAN+rVV10", "starting_structure": "a calculated one, made by putting other elements into a structure from the Materials Project or the Crystallography Open Database and relaxing it with the learned potential PET-OMat"}, "values": {"host_band_gap_eV": 1.51}, "ground_state": {"method": "r²SCAN+rVV10", "program": "our DFT code", "energy_above_hull_meV_per_atom": 16, "magnetic_order": "none"}, "repeats": [{"of": "the study of a defect in HSE06", "report": ["Where the record gives no value, any figure that this repeat has for it isn't a value either.", "Our DFT code repeated one HSE06 run for each charge that counts, on the structure that was picked from VASP's runs, with its own PAW files. Counting from the valence-band top, it has (+1/−1) unsettled at 1.32 eV (unsettled at 1.33 eV). VASP's values are in brackets. The gap, the step from the supercell's k-point to the true valence-band top and the permittivity weren't repeated. Our DFT code's orbitals weren't examined, so VASP's runs decide which states count.", "These further numbers aren't settled. A state at a charge of 0 isn't counted, since a carrier is bound less than in r²SCAN with its self-interaction taken out. If it is counted, then by our DFT code's own states, at +1, 0 and −1, the metastable (+1/0) lies 0.10 eV below the conduction-band bottom.", "The repeat doesn't remove any doubt that the notes give."], "run_times": {"this_calculation": ["Our DFT code, HSE06 single point, 4 runs (48 atoms, 1 k-point): from 63 s (charged cell) to 2.8 min (spin-polarised) on 16 vCPUs (AMD EPYC), summing to 6.3 min.", "pydefect, finite-size charge corrections, 2 runs: 2 s each on 4 vCPUs (Intel Xeon).", "Our DFT code, r²SCAN+rVV10 single point with band energies (6 atoms, 135 k-points, bands at 26 k-points): 19 s on 4 vCPUs (AMD EPYC).", "Together these used 1.7 vCPU-hours."]}}], "notes_on_the_results": {"notes": ["VASP then ran HSE06 on four of the defect's structures and on the perfect cell, with the atoms held. Those are the states that were stable in r²SCAN or might become so, and the hybrid hasn't tested any other charge. The valence-band top is the perfect cell's highest level, moved by r²SCAN's step from its k-point to the true top, and the gap of 1.5 eV is HSE06's by our DFT code. These values leave out spin–orbit coupling, which narrows the ground state's gap by 0.10 eV.", "As the Fermi level rises through the gap, the defect's charge seems to go from +1 to −1. (+1/−1) isn't settled: at a charge of 0, the study in r²SCAN, with self-interaction taken out, traps its electron, and the hybrid binds it less than that study does, and by under 0.6 eV if at all, on a structure from that study. Whatever that state's energy, the charges +1 and −1 cross 1.33 eV above the valence-band top and 0.18 eV below the conduction-band bottom, so the donor level is at least that deep. The charge of −1 may not be stable at all, since the state at a charge of 0 may lie lower.", "Counting from the valence-band top, the study from r²SCAN+rVV10's energies, in the same gap, has (+1/0) at 1.18 eV; (0/−1) at 1.30 eV. That study's energy at a charge of 0 isn't plain r²SCAN's, whose self-interaction tends to spread a carrier. The trapped electron's energy is taken from its orbital, as calculated in the same structure without that carrier. Not all of that study's levels are settled.", "At a charge of +1, it has 4 Te at 2.80 to 2.85 Å, where Cd had 4 Te at 2.80 to 2.85 Å. At a charge of −1, it has 1 Cu at 2.92 Å, 4 Te at 2.95 to 3.51 Å, 1 Cd at 3.07 Å and 1 Al at 3.15 Å, where Cd had 4 Te at 2.80 to 2.85 Å (of which 1 Te is now 4.28 Å away), and lies 1.8 Å off the site.", "With self-interaction taken out, the study in r²SCAN traps an electron 0.33 eV from the conduction-band bottom, at a charge of 0. Methods can differ by half an eV or more on such a carrier, even on one structure.", "These further numbers aren't settled. A state at a charge of 0 isn't counted, since a carrier is bound less than in r²SCAN with its self-interaction taken out. If it is counted, then by HSE06's own states, at +1, 0 and −1, the metastable (+1/0) lies 0.09 eV below the conduction-band bottom."]}, "run_times": {"this_property": ["Our DFT code, r²SCAN single point, 2 runs (6 atoms): 11 s (48 k-points) and 22 s (243 k-points) on 4 vCPUs (AMD EPYC).", "Our DFT code, r²SCAN single point with band energies, 3 runs (6 atoms): from 10 s (48 k-points, bands at 5 k-points) to 23 s (48 k-points, bands at 110 k-points) on 4 vCPUs (AMD EPYC), summing to 46 s.", "Our DFT code, HSE06 single point with band energies (6 atoms, 72 k-points, bands at 1 k-point): 59 s on 16 vCPUs (AMD EPYC).", "Our DFT code, r²SCAN DFPT Γ-point phonons, permittivity and Born charges with their ground state (6 atoms, 135 k-points, further k-points of its own for the field's response): 52 s on 16 vCPUs (AMD EPYC).", "pydefect, finite-size charge corrections, 18 runs: 2 to 3 s each on 4 vCPUs, summing to 45 s.", "Its runs, timed or not, include those on the perfect crystal, and the semilocal search for the defect's structures."]}}